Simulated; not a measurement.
{"formula": "RbK2PtO2", "space_group": "Pnnm", "property": "relaxed structure and formation energy", "method": {"name": "r²SCAN", "program": "dft", "known_error": "On oxides and halides in our tests, it missed measured formation enthalpies by 0.07 eV per atom and volumes by 1% on average. Its competing phases and elements may have used any of our builds. Put on one zero, their energies agreed within 0.13 meV per atom in nine of ten, but about one magnetic run in fifty ended in another state."}, "notes": ["The values with spin–orbit coupling rest on a further run, with no atom moved and the spins started along c. All the others leave it out.", "The hull is built from a list of measured and predicted phases of these elements, in the same method. Most of those were relaxed by a learned potential and then loosely by DFT, which in a few left the potential's cell as it was.", "In our tests the cohesive energies of 22 transition metals missed by 0.4 eV per atom on average, and a compound carries its elements' errors in proportion.", "The formation energy is relative to bcc Rb, bcc K, fcc Pt and O₂ molecules.", "Our list of phases has no other structure of this formula, so none was compared.", "The magnetic orders were compared without spin–orbit coupling, which is strong on Pt, and can change which is lowest.", "r²SCAN can choose the wrong magnetic order, or give one to a crystal that really has none."], "caution": "Some of these results are doubtful; see the notes after them.", "structure": {"cell": {"a": 5.863, "b": 10.538, "c": 4.503}, "sites": [["Rb", "2a", 0, 0, 0], ["K", "4g", 0.4113, 0.2267, 0], ["Pt", "2c", 0, 0.5, 0], ["O", "4g", 0.2428, 0.6249, 0]], "relaxed_in": "r²SCAN", "before_relaxation": {"source": "a calculated one from the Alexandria database", "space_group": "Pnnm", "cell": {"a": 5.95, "b": 11.002, "c": 4.511}, "sites": [["Rb", "2a", 0, 0, 0], ["K", "4g", 0.4304, 0.2229, 0], ["Pt", "2c", 0, 0.5, 0], ["O", "4g", 0.2353, 0.625, 0]]}}, "values": {"formation_energy_eV_per_atom": -1.096, "energy_above_hull_meV_per_atom": 0, "cohesive_energy_eV_per_atom": 3.4, "band_gap_eV": 0.29, "gap_is_direct": false, "least_direct_gap_eV": 0.32, "density_g_per_cm3": 4.66, "volume_Å3_per_atom": 23.18, "magnetic_order": "ferromagnetic", "kind_of_order_is_decided_in_this_method": false, "net_moment_μB_per_formula_unit": 1.0, "formation_energy_with_spin_orbit_eV_per_atom": -1.091, "band_gap_with_spin_orbit_eV": 0.3, "dimensions_of_bonding": 3, "is_polar": false, "nearest_neighbours_Å": {"Pt–O": 1.94, "K–O": 2.56, "Rb–O": 3.01}, "neighbours": {"Rb": "4 O at 3.01 Å [RbO₄ square, angles 83 to 97°]", "K": "3 O (1 at 2.56 and 2 at 2.65 Å) [KO₃ trigonal plane]", "Pt": "2 O at 1.94 Å (180° apart)", "O": "1 Pt at 1.94 Å, 3 K (1 at 2.56 and 2 at 2.65 Å) and 2 Rb at 3.01 Å [OPtK₃Rb₂ octahedron, angles 73 to 116°]"}, "shortest_distances_of_other_pairs_Å": {"K–Pt": 3.32, "Rb–K": 3.39, "Rb–Pt": 3.7, "K–K": 3.73}, "lowest_mixture_of_other_formulas": [{"formula": "K3PtO2", "space_group": "P4_12_12", "share_of_atoms": 0.667, "formation_energy_eV_per_atom": -1.113, "structure_is_by_analogy": true}, {"formula": "Rb3PtO2", "space_group": "Pnnm", "share_of_atoms": 0.333, "formation_energy_eV_per_atom": -1.047, "structure_is_from": "OQMD"}], "energy_above_that_mixture_meV_per_atom": -5}, "notes_on_the_results": {"notes": ["DFT reaches this structure both by itself and after a learned potential has taken the relaxation's first steps. No distortion of lower symmetry was looked for, except any that an order of spins or orbitals brings, so the crystal may be unstable against one.", "Another state ties with parallel spins, which are shown by convention.", "The lowest orders that were compared lie within 1 meV per magnetic atom of each other, so in this method the crystal would order only below about 10 K, if at all, unless other pairs of spins couple more strongly.", "The relaxed crystal is itself among the listed phases, one from Alexandria.", "The magnetic order is undecided, since the lowest states are too close to rank with confidence.", "The gap depends on the order: in r²SCAN and on the same k-points, another state, with opposed spins and no net moment, has a gap that is 0.11 eV wider.", "The band gap is indirect, from a point near k = (0.33, 0, 0) to Γ. Both edges of the gap belong to the minority spin. The least direct gap within one spin lies at Γ. Here k is in the reciprocal axes of the conventional cell.", "Spin–orbit coupling changes the gap by at most a third, and on average narrows the direct gaps by under a third of the least one, so the bands are taken not to be inverted by it.", "Without a U, the gap in r²SCAN of a compound with moments on an open d shell can be several times too narrow."]}, "run_times": {"relaxation_and_ground_state": ["The learned potential PET-MAD, first guess at the structure, which DFT may not use (12 atoms): 12 s on 4 vCPUs (AMD EPYC).", "r²SCAN single point, 13 runs: from 10 s (12 atoms, 48 k-points, light settings) to 51 s (24 atoms, 24 k-points, spin-polarised, light settings) on 4 vCPUs (Intel Xeon), summing to 6.1 min.", "r²SCAN single point, 4 runs (spin-polarised): from 7 s (24 atoms, 32 k-points, light settings) to 19 s (24 atoms, 72 k-points) on 16 vCPUs, summing to 52 s.", "r²SCAN relaxation, 2 runs (12 atoms, spin-polarised): 14 s (36 k-points, 5 steps) and 19 s (105 k-points, 6 steps) on 16 vCPUs (Intel Xeon).", "r²SCAN single point with band energies, 2 runs (12 atoms, 144 k-points, spin-polarised): 11 s (bands at 16 k-points) and 30 s (bands at 109 k-points) on 16 vCPUs (Intel Xeon).", "r²SCAN single point with band energies (12 atoms, 48 k-points, bands at 16 k-points, spin-polarised): 24 s on 4 vCPUs (Intel Xeon).", "r²SCAN+SOC single point with band energies, 2 runs (12 atoms, 48 k-points): 16 s (with a search for the band edges over many further k-points) and 27 s (bands at 16 k-points) on 16 vCPUs.", "Together these used 72 vCPU-minutes."]}}